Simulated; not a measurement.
{"formula": "FrBiS2", "space_group": "R-3m", "property": "refractive index and optical absorption", "method": {"name": "r²SCAN with spin–orbit coupling, by independent particles, with the shift that would give HSE06's gap without the coupling, and without excitons, local fields or phonons", "program": "dft", "known_error": "In our tests it missed 15 measured gaps of compounds of Tl, Pb or Bi by 0.4 eV on average, mostly too low, and eight refractive indices were 4% too high."}, "notes": ["Each transition is smeared by 0.1 eV, which limits how well an onset is placed.", "The remaining notes are on the crystal's structure and ground state.", "Nearly all the compounds of Fr from which the hull is built are copies of like elements' compounds, so a missing competing phase is likelier than usual.", "Without spin–orbit coupling, the gap in r²SCAN+rVV10 of a compound of Pb, Bi or Po can be far wider than the real one, as it is in PbTe and Bi₂Te₃.", "With spin–orbit coupling a gap in r²SCAN+rVV10 is usually too narrow, so it needn't be nearer the real one than the gap without."], "caution": "Some of these results are doubtful; see the notes after them.", "structure": {"cell": {"a": 4.17, "c": 24.609}, "sites": [["Fr", "3a", 0, 0, 0], ["Bi", "3b", 0, 0, 0.5], ["S", "6c", 0, 0, 0.2293]], "relaxed_in": "r²SCAN+rVV10", "starting_structure": "a guess, made by putting other elements into another crystal's structure, with its cell estimated from like compounds, by learned potentials and a fit to DFT's volumes"}, "values": {"refractive_index_at_long_wavelengths": 2.87, "electronic_permittivity": 8.24, "refractive_index_at_589_nm": 3.57, "refractive_index_at_589_nm_by_polarisation": {"across c": 3.74, "along c": 3.18}, "birefringence_at_long_wavelengths": 0.243, "birefringence_at_589_nm": 0.565, "abbe_number": null, "onset_of_direct_absorption_at_1_per_μm_eV": 1.84, "onset_above_band_gap_eV": 0.49, "onset_of_direct_absorption_at_10_per_μm_eV": 2.26, "direct_absorption_at_589_nm_per_μm": 5.0, "efficiency_of_an_ideal_solar_cell_0.5_μm_thick_by_direct_absorption_percent": 18.4}, "ground_state": {"method": "r²SCAN+rVV10", "program": "dft", "energy_above_hull_meV_per_atom": 0, "magnetic_order": "none"}, "notes_on_the_results": {"notes": ["Every transition is moved up by 0.36 eV, which without the coupling would make the least direct gap 2.24 eV, as in HSE06. The coupling narrows r²SCAN's least direct gap by 0.53 eV, to 1.35 eV, which the shift makes 1.71 eV. It narrows r²SCAN's band gap by 0.50 eV, and the same change turns the 1.86 eV in HSE06 into 1.35 eV.", "The absorption at 589 nm is rough: near that height above the edge, a sum on this k-mesh without the coupling is up to 30% off the converged absorption. The absorption that is given below without the coupling is the converged one.", "The polarisations' onsets lie close together: their spread, from where one reaches 1 per μm to where all do, is 0.06 eV.", "Up to 9 eV, the mean ε₂, smoothed by 0.1 eV, has peaks of 12 at 3.6 eV and 11 at 5.4 eV.", "Light of 589 nm lies above the direct gap, so the index there is the real part of a complex one, which we haven't tested and which can change fast with the wavelength. The mean index rises by 0.2800 from 656 to 486 nm, for an Abbe number of 9.2, which doesn't count, since the crystal absorbs at or near those wavelengths.", "Sunlight (AM1.5G) offers 34.6 mA/cm² above the band gap of 1.35 eV, of which a film 500 nm thick on a mirror, with no reflection at its front, absorbs 19.2 by direct transitions. With only the radiative loss of a perfect absorber with that gap, a film's efficiency would be 18.4%. With so indirect a gap a real film also absorbs with a phonon's help, as silicon does, and could be far more efficient.", "Without the coupling, by the same functional and shift, absorption would reach 1 per μm at 2.57 eV, which is 0.71 eV above its band gap of 1.86 eV; the spread between polarisations would be 0.29 eV; the index at 589 nm would be 3.05; a film's efficiency would be 9.3%."]}, "run_times": {"this_property": ["r²SCAN single point, 2 runs (4 atoms): 8 s (100 k-points) and 8 s (392 k-points) on 4 vCPUs (Intel Xeon).", "r²SCAN single point with band energies, 3 runs (4 atoms, 100 k-points): from 7 s (bands at 44 k-points) to 9 s (bands at 51 k-points) on 4 vCPUs (Intel Xeon), summing to 24 s.", "HSE06 single point with band energies (4 atoms, 100 k-points, bands at 4 k-points): 25 s on 16 vCPUs (Intel Xeon).", "r²SCAN+SOC single point with band energies (4 atoms, 100 k-points, with a search for the band edges over many further k-points): 34 s on 16 vCPUs (Intel Xeon).", "r²SCAN+SOC single point with independent-particle optics (4 atoms, 196 k-points, 24,500-point k-mesh for the optics, 46 empty bands): 13 min on 32 vCPUs (Intel Xeon).", "r²SCAN single point with independent-particle optics (4 atoms, 196 k-points, 24,500-point k-mesh for the optics, 23 empty bands): 2.6 min on 16 vCPUs (Intel Xeon).", "r²SCAN single point with independent-particle optics (4 atoms, 196 k-points, 23 empty bands, k·p interpolation between the k-points): 2.1 min on 4 vCPUs (Intel Xeon).", "Together these used 8.3 vCPU-hours."]}}